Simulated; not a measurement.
{"material": "amorphous As₃₅Sb₁₇Te₄₈", "family": "chalcogenide glasses", "design": {"Ge": 0, "As": 35, "Sb": 17, "Si": 0, "Ga": 0, "chalcogens": {"Te": 100}}, "nominal_atomic_percent": {"As": 35, "Sb": 17, "Te": 48.0}, "method": "One small cell of this glass, which a learned potential quenched from the melt. r²SCAN-D3 in the DFT code relaxed the atoms without spin, in a cell whose volume the potential had set, and HSE06 was run on the result. A gap lies between a cell's highest filled and lowest empty levels at Γ. The gap without tail states leaves about four orbitals per hundred atoms out of each band. The formation energy is from the elements' crystals, with no correction. The quench is many orders of magnitude faster than any real melt's, and the glass has no hydrogen or pores, so a deposited film may be denser or lighter. This composition may crystallise or unmix when it is really melted. In tests r²SCAN-D3 lowered the potential's resting cells by 20 to 75 meV/atom, so the potential's structures are approximate. No glass with Sb and without Ge was compared with measurements. In such selenides this potential has given Sb four Se at 2.72 Å, where measured Ge–Ga–Sb–Se glasses have three at 2.58 Å, so this network may be its artefact.", "check_against_measurements": "None of these values has been checked against measurements.", "atoms_in_the_cell": {"As": 28, "Sb": 14, "Te": 39}, "shows_crystalline_order": false, "formation_energy_ev_per_atom": 0.058, "r2scan_gap_ev": 0.251, "r2scan_gap_without_tail_states_ev": 1.062, "hse06_gap_ev": 0.357, "hse06_gap_without_tail_states_ev": 1.344, "relaxation": {"converged": true, "steps": 13, "energy_change_ev": -2.882, "largest_force_left_ev_per_angstrom": 0.052}, "structure_from_the_learned_potential": {"cubic_cell_side_angstrom": 13.759, "positions_angstrom": {"As": [[3.429, 11.507, 5.905], [1.709, 0.716, 11.246], [6.166, 0.023, 9.961], [7.463, 0.775, 3.2], [13.731, 1.837, 3.476], [1.589, 6.362, 5.779], [10.41, 11.635, 8.499], [8.313, 5.9, 4.931], [1.416, 1.152, 6.603], [10.32, 6.969, 7.717], [8.997, 5.047, 11.802], [6.519, 12.232, 7.967], [0.69, 2.982, 11.067], [10.756, 5.831, 5.538], [6.762, 12.22, 4.377], [5.25, 13.242, 6.066], [7.635, 2.901, 12.035], [0.278, 5.478, 3.832], [1.078, 8.626, 11.453], [13.506, 2.812, 5.746], [7.888, 7.031, 7.123], [2.095, 9.088, 3.23], [1.752, 3.529, 3.196], [2.48, 8.062, 9.459], [8.97, 1.806, 0.04], [1.47, 0.025, 4.372], [7.997, 3.1, 1.945], [10.467, 11.257, 13.35]], "Sb": [[4.416, 9.966, 9.365], [5.143, 3.389, 1.207], [6.158, 8.231, 13.201], [1.646, 10.999, 12.746], [13.038, 13.336, 11.462], [3.958, 6.091, 10.519], [7.925, 9.53, 6.134], [10.965, 7.729, 11.095], [7.291, 13.426, 0.632], [13.129, 13.388, 7.452], [11.215, 3.954, 12.959], [6.736, 3.757, 8.554], [1.898, 0.763, 0.202], [4.704, 3.478, 5.245]], "Te": [[4.89, 5.675, 7.369], [4.99, 11.64, 2.489], [1.775, 3.892, 8.817], [1.148, 7.028, 1.91], [7.375, 2.755, 5.959], [2.525, 11.916, 8.35], [0.7, 8.813, 5.495], [8.711, 9.895, 9.59], [10.886, 8.678, 13.755], [11.134, 5.593, 1.581], [8.797, 13.189, 7.04], [13.034, 5.874, 11.856], [13.724, 5.787, 7.797], [12.045, 2.033, 10.324], [10.056, 4.625, 8.905], [4.433, 10.921, 12.306], [4.4, 1.378, 3.085], [3.695, 6.855, 13.267], [13.242, 12.126, 4.922], [12.846, 9.617, 10.04], [10.506, 3.319, 3.085], [11.373, 7.927, 4.048], [9.64, 11.3, 2.146], [0.756, 10.88, 1.782], [8.502, 1.336, 10.061], [4.666, 9.2, 6.387], [6.454, 7.524, 10.342], [12.788, 0.395, 0.389], [5.478, 8.879, 2.556], [5.16, 0.982, 13.065], [11.307, 1.569, 6.459], [8.117, 11.33, 12.133], [10.089, 0.116, 3.097], [7.665, 5.858, 0.272], [4.585, 1.887, 9.0], [10.823, 9.942, 6.42], [1.784, 3.606, 0.53], [5.133, 5.462, 3.324], [8.399, 8.215, 3.49]]}}, "structure_relaxed_by_dft": {"cubic_cell_side_angstrom": 13.759, "positions_angstrom": {"As": [[3.601, 11.543, 6.071], [1.945, 0.601, 11.363], [6.059, 0.191, 9.955], [7.455, 0.702, 3.109], [13.659, 1.793, 3.604], [1.578, 6.404, 5.908], [10.469, 11.609, 8.396], [7.977, 5.788, 5.067], [1.433, 0.965, 6.698], [10.415, 6.821, 7.655], [9.177, 4.956, 11.464], [6.543, 12.444, 7.996], [0.776, 2.836, 11.088], [10.494, 5.643, 5.365], [6.782, 12.338, 4.278], [5.334, 13.336, 6.046], [7.395, 3.241, 11.814], [0.06, 5.364, 4.134], [1.29, 8.424, 11.636], [13.612, 2.739, 5.906], [7.95, 6.954, 7.316], [1.859, 8.906, 3.277], [1.609, 3.535, 3.362], [2.712, 8.052, 9.657], [8.644, 2.142, 13.64], [1.455, 13.749, 4.374], [7.818, 3.669, 1.635], [10.602, 11.203, 13.193]], "Sb": [[4.762, 9.79, 9.511], [4.753, 3.853, 1.154], [5.94, 8.46, 13.48], [1.814, 10.847, 12.696], [13.25, 13.246, 11.355], [4.241, 6.033, 10.604], [7.86, 9.471, 6.281], [11.134, 7.661, 10.877], [7.13, 13.728, 0.547], [13.104, 13.144, 7.292], [11.228, 3.494, 12.404], [6.721, 4.036, 8.598], [1.945, 0.684, 0.29], [4.558, 3.384, 5.343]], "Te": [[4.631, 5.791, 7.493], [4.746, 11.841, 2.655], [2.079, 4.056, 9.112], [0.521, 6.979, 2.116], [7.404, 3.175, 5.965], [3.007, 12.008, 8.627], [0.631, 8.88, 5.787], [8.839, 9.988, 9.721], [10.945, 8.643, 13.558], [11.625, 4.832, 1.115], [8.84, 13.151, 6.97], [12.998, 5.702, 11.831], [0.123, 5.846, 8.051], [12.558, 1.765, 9.726], [10.124, 4.379, 8.688], [4.605, 10.892, 12.549], [4.454, 1.639, 3.039], [3.759, 6.711, 13.56], [13.252, 11.977, 4.701], [13.228, 9.352, 9.971], [10.2, 3.442, 3.003], [10.832, 7.735, 3.785], [9.844, 11.111, 1.934], [0.905, 10.826, 1.649], [8.316, 1.561, 9.965], [4.724, 9.157, 6.484], [6.71, 7.56, 10.733], [12.772, 0.385, 0.206], [4.914, 9.041, 2.8], [4.921, 1.245, 13.117], [11.301, 1.566, 6.445], [8.193, 11.463, 11.988], [10.047, 0.015, 2.691], [8.127, 5.837, 0.246], [4.594, 2.062, 8.871], [10.897, 9.88, 6.428], [1.739, 3.645, 0.713], [4.632, 5.59, 3.563], [8.048, 8.445, 3.597]]}}, "run_times": ["a learned potential's quench at 0.5 K/ps in LAMMPS, 4 melts to a run, 4 runs (400 atoms): 6,191 to 6,491 s each on 4 vCPUs (AMD EPYC).", "a learned potential's quench of 6 small cells in LAMMPS (81 atoms): 261 s on 4 vCPUs (AMD EPYC).", "r²SCAN-D3 relaxation, 6 runs (80 to 81 atoms): 163 to 641 s each on 16 vCPUs (AMD EPYC).", "r²SCAN-D3 single point, 6 runs (80 to 81 atoms): 9 to 19 s each on 16 vCPUs (AMD EPYC, Intel Xeon).", "HSE06 single point, 6 runs (80 to 81 atoms): 25 to 57 s each on 16 vCPUs (AMD EPYC)."]}